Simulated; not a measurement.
{"formula": "Pt0.952Ir0.048S2", "space_group": "P-3m1", "property": "random alloy", "of": {"alloy": "Pt1-xIrxS2", "x": 0.048}, "method": {"name": "r²SCAN+rVV10 on a special quasirandom cell of 63 atoms, at 0 K and without the entropy of mixing", "program": "The DFT code, and icet 4.0 for the arrangement", "known_error": "We have no test on such alloys, and in our tests on eight alloys of two metals, the mixing energy missed the measured or fitted one by 17 meV per atom on average, and by 48 in Cu–Au."}, "notes": ["In our tests two codes' mixing energies differed by up to 1.3 meV per atom, which here would be 0.09 eV in the interaction parameter.", "The cell holds a single Ir atom, so it shows an isolated impurity and no clusters.", "The distances are means over each shared site's 6 nearest atoms.", "The formation energy is relative to fcc Pt, fcc Ir and orthorhombic S₈."], "caution": "Some of these results are doubtful; see the notes after them.", "values": {"mixing_energy_meV_per_atom": 0.1, "interaction_parameter_eV_per_shared_site": 0.006, "formation_energy_eV_per_atom": -0.441, "net_spin_moment_μB_per_atom": 0.0, "density_g_per_cm3": 7.86, "volume_Å3_per_atom": 18.24, "volume_above_vegards_law_percent": -1.9, "mean_nearest_neighbour_distances_Å": {"Pt–S": 2.39, "Ir–S": 2.37}}, "structure": {"cell": {"a": 3.562, "c": 4.982}, "sites": [[{"Pt": 0.952, "Ir": 0.048}, "1a", 0, 0, 0], ["S", "2d", "1/3", "2/3", 0.2443]], "relaxed_in": "r²SCAN+rVV10", "starting_structure": "one between the relaxed PtS2 and IrS2, both begun in the structure of PtS2, which is a measured one from the Crystallography Open Database"}, "ground_state": {"method": "r²SCAN+rVV10", "program": "dft", "energy_above_hull_meV_per_atom": 7}, "notes_on_the_results": {"notes": ["The cell has no gap in r²SCAN+rVV10, so HSE06 wasn't run.", "By a learned potential, PtS2 would distort in this structure and gain 15 meV per atom. Its energy and volume leave that out, while the alloy's cell was free to distort, so the mixing energy may be too low, and the departure from Vegard's law may be the distortion's.", "Among measured and predicted phases the hull is of PtS2 (P-3m1) and IrS2 (Pnma), and lies 7 meV per atom below the end members in this structure, from which the mixing energy is taken.", "The mixing energy takes the end members on the cell's own k-points, and would be 0.1 meV per atom with them on their usual meshes. In our tests on small cells of metals, the k-points left errors of up to 4 meV per atom in the mixing energy.", "Neither end member was found to have moments, and the cell was started with parallel spins on Ir. Another cell, which was started without spin, gave a mixing energy of 0.1 meV per atom, at x = 0.0476. No other start was tried, so a lower state may exist.", "The cell ended with next to no moment.", "The structure is the supercell's average, in PtS2's symmetry, and the atoms lie up to 0.02 Å from its sites. A learned potential took the relaxation's first steps, and DFT finished it."]}, "run_times": {"this_property": ["r²SCAN+rVV10 single point, 3 runs (3 atoms): from 4 s (240 k-points) to 6 s (240 k-points, spin-polarised) on 4 vCPUs (AMD EPYC), summing to 15 s.", "r²SCAN+rVV10 relaxation, 3 runs (3 atoms): from 4 s (240 k-points, 7 steps) to 11 s (864 k-points, 6 steps) on 4 vCPUs (AMD EPYC), summing to 21 s.", "r²SCAN+rVV10 single point with band energies, 3 runs (3 atoms, 450 k-points): from 3 s (bands at 31 k-points) to 6 s (bands at 232 k-points) on 4 vCPUs (AMD EPYC), summing to 14 s.", "r²SCAN+rVV10+SOC single point with band energies (3 atoms, 240 k-points, bands at 12 k-points): 5 s on 4 vCPUs (AMD EPYC).", "The learned potential PET-MAD, first guess at the structure, which DFT may not use (3 atoms): 15 s on 4 vCPUs (AMD EPYC).", "r²SCAN+rVV10 single point, 7 runs: from 5 s (3 atoms, 800 k-points, light settings) to 10 s (6 atoms, 400 k-points, spin-polarised, light settings) on 4 vCPUs (AMD EPYC), summing to 46 s.", "r²SCAN+rVV10 single point, 6 runs: from 5 s (6 atoms, 400 k-points, spin-polarised, light settings) to 3.9 min (63 atoms, 144 k-points) on 16 vCPUs (AMD EPYC), summing to 7.2 min.", "r²SCAN+rVV10 relaxation (3 atoms, 864 k-points, 7 steps): 10 s on 4 vCPUs (AMD EPYC).", "r²SCAN+rVV10 relaxation, 4 runs: from 9 s (3 atoms, 4,500 k-points, 5 steps) to 5.8 min (63 atoms, 36 k-points, spin-polarised, 6 steps) on 16 vCPUs (AMD EPYC), summing to 14 min.", "r²SCAN+rVV10 single point with band energies (3 atoms, 972 k-points, bands at 439 k-points): 9 s on 4 vCPUs (AMD EPYC).", "The learned potential PET-OMat, relaxations of the shaken end members, with the choice of their supercell (63 atoms): 3.2 min on 4 vCPUs (AMD EPYC).", "icet and the learned potential PET-OMat, search for a special quasirandom structure, and its relaxation to start DFT from (63 atoms): 2.5 min on 4 vCPUs (AMD EPYC).", "r²SCAN+rVV10 relaxation, unconverged (63 atoms, 36 k-points, spin-polarised, 6 steps): 9.8 min on 16 vCPUs (AMD EPYC).", "Together these used 8.9 vCPU-hours.", "Of these, the runs added for a random alloy's supercell (methods run: r²SCAN+rVV10, a learned potential) used 8.9 vCPU-hours.", "A calculation may also rest on runs that weren't added for it.", "Its runs, timed or not, include those on its pure end members."]}}